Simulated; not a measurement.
{"material": "Ga(010) on ZrSi₂(001) (C49 structure)", "family": "metal films on silicides and a germanide", "design": {"metal": "Ga(010)", "substrate": "ZrSi2(001)"}, "interface": "Ga(010) on ZrSi₂(001) (C49 structure)", "metal_structure": "α-gallium", "model": "A clean film on a clean face, at 0 K. It is strained to a common cell with at least six of its atoms to a layer, and never to a smaller one or a multiple of that, even where the two lattices match, so it usually meets the face at many different sites. The work of adhesion is the work to part them, or twice the metal's surface energy if that is less. The contact angle follows from it by the Young–Dupré equation.", "method": "r²SCAN+rVV10 with PAW at 450 eV, in the DFT code. The learned potential PET-MAD searched for the face's reconstruction and the film's placing, and DFT relaxed the lowest that it found, with the ceramic's lower half held and the film's outer layers rigid. There is no dipole correction. Each material's crystal and surface energy, and an insulator's band edges, were calculated once beforehand, and aren't among this design's timed runs.", "check_against_measurements": {"summary": "No measurement of wetting was found for these crystals, so the values are unchecked. On insulating oxides and halides, the same method's changes were 0.73 J/m² off, against 0.84 for predicting none.", "properties": {}}, "warnings": ["To fit the cell, the film is strained by over 7% in one direction, far more than a thick film would hold. The work to part is that strained film's, while the metal's surface energy, which sets the contact angle and caps the work of adhesion, is the unstrained one."], "caution": "Some of these results are doubtful; see the notes after them.", "work_of_adhesion_J_per_m2": 2.01, "work_to_part_J_per_m2": 2.01, "work_to_part_before_sides_relax_J_per_m2": 2.42, "work_to_part_by_PET_MAD_J_per_m2": 1.88, "given_back_as_sides_relax_J_per_m2": {"film": 0.33, "ceramic": 0.08}, "contact_angle_degrees": 59, "metal_surface_energy_J_per_m2": 1.32, "ceramic_surface_energy_mean_of_both_faces_J_per_m2": 1.75, "first_layer_above_highest_ceramic_atom_angstrom": 1.69, "first_layer_to_nearest_ceramic_atom": {"Ga–Zr": {"least_angstrom": 2.75, "mean_angstrom": 2.94, "film_atoms": 14, "film_atoms_near_the_least": 10, "near_means_within_angstrom": 0.35}, "Ga–Si": {"least_angstrom": 2.46, "mean_angstrom": 2.65, "film_atoms": 14, "film_atoms_near_the_least": 11, "near_means_within_angstrom": 0.35}}, "in_the_top_angstrom_of_a_cell_of_the_bare_face": "2 Si and 1 Zr", "area_angstrom2": 136.4, "film_principal_strains": [0.0518, -0.0751], "angle_as_laid_between_film_shortest_in_plane_bond_and_face_shortest_repeat_degrees": 45.4, "k_mesh": [3, 2, 1], "crystals": ["ZrSi₂ is indexed in Cmcm, with a = 3.685 Å, b = 14.809 Å, c = 3.661 Å, as DFT relaxed it. It started from the Crystallography Open Database's entry 1532424, which PET-MAD relaxed first.", "Ga is indexed in Cmce, with a = 4.461 Å, b = 7.564 Å, c = 4.491 Å, as DFT relaxed it."], "structure_relaxed_by_PET_MAD": {"cell_angstrom": [[5.851, -7.151, 0.0], [10.299, 10.727, 0.0], [0.0, 0.0, 31.655]], "elements": ["Zr", "Zr", "Zr", "Zr", "Zr", "Si", "Si", "Si", "Si", "Si", "Si", "Si", "Si", "Si", "Si", "Zr", "Zr", "Zr", "Zr", "Zr", "Si", "Si", "Si", "Si", "Si", "Si", "Si", "Si", "Si", "Si", "Zr", "Zr", "Zr", "Zr", "Zr", "Si", "Si", "Si", "Si", "Si", "Si", "Si", "Si", "Si", "Si", "Zr", "Zr", "Zr", "Zr", "Zr", "Si", "Si", "Si", "Si", "Si", "Si", "Si", "Si", "Si", "Si", "Zr", "Zr", "Zr", "Zr", "Zr", "Si", "Si", "Si", "Si", "Si", "Si", "Si", "Si", "Si", "Si", "Zr", "Zr", "Zr", "Zr", "Zr", "Si", "Si", "Si", "Si", "Si", "Si", "Si", "Si", "Si", "Si", "Ga", "Ga", "Ga", "Ga", "Ga", "Ga", "Ga", "Ga", "Ga", "Ga", "Ga", "Ga", "Ga", "Ga", "Ga", "Ga", "Ga", "Ga", "Ga", "Ga", "Ga", "Ga", "Ga", "Ga", "Ga", "Ga", "Ga", "Ga", "Ga", "Ga", "Ga", "Ga", "Ga", "Ga", "Ga", "Ga", "Ga", "Ga", "Ga", "Ga", "Ga", "Ga", "Ga", "Ga", "Ga", "Ga", "Ga", "Ga", "Ga", "Ga", "Ga", "Ga", "Ga", "Ga", "Ga", "Ga", "Ga", "Ga", "Ga", "Ga", "Ga", "Ga", "Ga", "Ga", "Ga", "Ga", "Ga", "Ga", "Ga", "Ga", "Ga", "Ga", "Ga", "Ga", "Ga", "Ga", "Ga", "Ga", "Ga", "Ga", "Ga", "Ga", "Ga", "Ga"], "positions_angstrom": [[5.251, -3.205, 5.695], [6.14, 0.37, 5.695], [14.66, 3.946, 5.695], [7.03, 3.946, 5.695], [7.92, 7.521, 5.695], [10.371, 8.81, 5.5], [6.812, -5.492, 5.5], [9.481, 5.234, 5.5], [7.702, -1.917, 5.5], [8.592, 1.659, 5.5], [3.647, -0.908, 5.736], [4.537, 2.668, 5.736], [13.056, 6.243, 5.736], [11.277, -0.908, 5.736], [12.167, 2.668, 5.736], [1.467, -0.365, 7.399], [8.208, -3.941, 7.399], [10.877, 6.786, 7.399], [9.097, -0.365, 7.399], [9.987, 3.21, 7.399], [6.447, -1.604, 7.464], [7.336, 1.972, 7.464], [5.557, -5.18, 7.464], [8.226, 5.547, 7.464], [9.116, 9.123, 7.464], [3.144, -2.681, 7.385], [4.033, 0.895, 7.385], [12.553, 4.47, 7.385], [4.923, 4.47, 7.385], [11.663, 0.895, 7.385], [5.222, -3.198, 9.293], [6.112, 0.378, 9.293], [14.631, 3.953, 9.293], [7.001, 3.953, 9.293], [7.891, 7.529, 9.293], [10.602, 8.753, 9.293], [7.043, -5.549, 9.293], [9.712, 5.177, 9.293], [7.933, -1.974, 9.293], [8.822, 1.602, 9.293], [3.597, -0.895, 9.293], [4.486, 2.681, 9.293], [13.006, 6.256, 9.293], [11.227, -0.895, 9.293], [12.116, 2.681, 9.293], [1.513, -0.378, 11.118], [8.254, -3.952, 11.118], [10.924, 6.779, 11.121], [9.152, -0.376, 11.106], [10.03, 3.2, 11.131], [6.42, -1.597, 11.139], [7.31, 1.964, 11.133], [5.51, -5.172, 11.139], [8.191, 5.568, 11.13], [9.084, 9.14, 11.154], [3.153, -2.687, 11.102], [4.048, 0.899, 11.1], [12.564, 4.464, 11.106], [4.934, 4.469, 11.096], [11.679, 0.893, 11.115], [5.242, -3.195, 12.987], [6.134, 0.362, 12.994], [14.641, 3.967, 13.025], [7.014, 3.944, 12.954], [7.9, 7.532, 13.002], [10.6, 8.759, 12.982], [7.005, -5.552, 12.957], [9.677, 5.213, 12.966], [7.955, -1.939, 12.955], [8.802, 1.554, 12.973], [3.591, -0.898, 12.948], [4.511, 2.673, 12.934], [12.988, 6.252, 12.98], [11.215, -0.896, 12.972], [12.124, 2.687, 12.961], [1.524, -0.355, 14.792], [8.311, -3.953, 14.656], [10.889, 6.78, 14.8], [9.17, -0.394, 14.851], [9.993, 3.198, 14.7], [6.65, -1.687, 14.945], [7.452, 2.063, 14.902], [5.771, -5.145, 14.988], [8.266, 5.395, 14.905], [9.299, 9.087, 14.989], [3.029, -2.656, 14.638], [3.984, 0.868, 14.704], [12.46, 4.498, 14.791], [4.98, 4.454, 14.782], [11.602, 0.91, 14.721], [14.704, -5.269, 16.984], [13.668, 0.341, 16.2], [14.525, 3.994, 16.184], [18.485, 8.304, 17.117], [18.595, -0.82, 16.915], [19.438, 2.871, 17.048], [20.501, 6.313, 16.671], [11.201, -1.015, 16.812], [15.038, -2.585, 17.113], [16.939, 1.48, 17.045], [17.89, 5.419, 17.02], [11.67, 2.694, 16.796], [21.131, 0.524, 16.175], [22.226, 4.001, 16.178], [18.023, -2.827, 18.646], [15.04, 1.454, 18.814], [16.562, 7.027, 18.596], [19.519, 10.491, 18.371], [19.844, 0.735, 18.54], [20.892, 4.501, 18.522], [13.037, -1.746, 18.475], [12.516, 1.083, 18.526], [16.321, -0.81, 18.346], [17.017, 3.608, 18.601], [20.959, 7.767, 18.662], [20.595, -2.051, 18.489], [22.798, 2.675, 18.673], [13.002, -4.395, 18.615], [11.9, 0.759, 20.948], [15.879, -0.774, 20.948], [17.985, 3.313, 20.948], [20.092, 7.399, 20.948], [14.006, 4.845, 20.948], [21.964, 1.78, 20.948], [13.772, -4.86, 20.948], [15.066, -6.974, 20.948], [13.194, -1.356, 20.948], [15.301, 2.73, 20.948], [17.408, 6.817, 20.948], [17.173, -2.888, 20.948], [19.28, 1.198, 20.948], [21.386, 5.284, 20.948], [12.953, 2.802, 22.373], [16.932, 1.27, 22.373], [19.039, 5.356, 22.373], [10.846, -1.284, 22.373], [20.911, -0.263, 22.373], [23.017, 3.823, 22.373], [14.825, -2.817, 22.373], [16.119, -4.931, 22.373], [14.248, 0.687, 22.373], [16.354, 4.774, 22.373], [18.461, 8.86, 22.373], [18.226, -0.845, 22.373], [20.333, 3.241, 22.373], [12.141, -3.399, 22.373], [15.761, -5.626, 24.73], [13.889, -0.008, 24.73], [15.996, 4.079, 24.73], [18.103, 8.165, 24.73], [17.868, -1.54, 24.73], [19.975, 2.546, 24.73], [22.081, 6.633, 24.73], [11.205, -0.59, 24.73], [15.183, -2.122, 24.73], [17.29, 1.964, 24.73], [19.397, 6.051, 24.73], [13.311, 3.497, 24.73], [21.269, 0.432, 24.73], [23.376, 4.518, 24.73], [16.815, -3.583, 26.155], [14.943, 2.036, 26.155], [17.049, 6.122, 26.155], [19.156, 10.208, 26.155], [18.921, 0.503, 26.155], [21.028, 4.59, 26.155], [12.836, -2.051, 26.155], [12.258, 1.454, 26.155], [16.237, -0.079, 26.155], [18.344, 4.008, 26.155], [20.45, 8.094, 26.155], [20.216, -1.611, 26.155], [22.322, 2.475, 26.155], [14.13, -4.165, 26.155]]}, "structure_relaxed_by_DFT": {"cell_angstrom": [[5.851, -7.151, 0.0], [10.299, 10.727, 0.0], [0.0, 0.0, 31.655]], "elements": ["Zr", "Zr", "Zr", "Zr", "Zr", "Si", "Si", "Si", "Si", "Si", "Si", "Si", "Si", "Si", "Si", "Zr", "Zr", "Zr", "Zr", "Zr", "Si", "Si", "Si", "Si", "Si", "Si", "Si", "Si", "Si", "Si", "Zr", "Zr", "Zr", "Zr", "Zr", "Si", "Si", "Si", "Si", "Si", "Si", "Si", "Si", "Si", "Si", "Zr", "Zr", "Zr", "Zr", "Zr", "Si", "Si", "Si", "Si", "Si", "Si", "Si", "Si", "Si", "Si", "Zr", "Zr", "Zr", "Zr", "Zr", "Si", "Si", "Si", "Si", "Si", "Si", "Si", "Si", "Si", "Si", "Zr", "Zr", "Zr", "Zr", "Zr", "Si", "Si", "Si", "Si", "Si", "Si", "Si", "Si", "Si", "Si", "Ga", "Ga", "Ga", "Ga", "Ga", "Ga", "Ga", "Ga", "Ga", "Ga", "Ga", "Ga", "Ga", "Ga", "Ga", "Ga", "Ga", "Ga", "Ga", "Ga", "Ga", "Ga", "Ga", "Ga", "Ga", "Ga", "Ga", "Ga", "Ga", "Ga", "Ga", "Ga", "Ga", "Ga", "Ga", "Ga", "Ga", "Ga", "Ga", "Ga", "Ga", "Ga", "Ga", "Ga", "Ga", "Ga", "Ga", "Ga", "Ga", "Ga", "Ga", "Ga", "Ga", "Ga", "Ga", "Ga", "Ga", "Ga", "Ga", "Ga", "Ga", "Ga", "Ga", "Ga", "Ga", "Ga", "Ga", "Ga", "Ga", "Ga", "Ga", "Ga", "Ga", "Ga", "Ga", "Ga", "Ga", "Ga", "Ga", "Ga", "Ga", "Ga", "Ga", "Ga"], "positions_angstrom": [[5.251, -3.205, 5.695], [6.14, 0.37, 5.695], [14.66, 3.946, 5.695], [7.03, 3.946, 5.695], [7.92, 7.521, 5.695], [10.371, 8.81, 5.5], [6.812, -5.492, 5.5], [9.481, 5.234, 5.5], [7.702, -1.917, 5.5], [8.592, 1.659, 5.5], [3.647, -0.908, 5.736], [4.537, 2.668, 5.736], [13.056, 6.243, 5.736], [11.277, -0.908, 5.736], [12.167, 2.668, 5.736], [1.467, -0.365, 7.399], [8.208, -3.941, 7.399], [10.877, 6.786, 7.399], [9.097, -0.365, 7.399], [9.987, 3.21, 7.399], [6.447, -1.604, 7.464], [7.336, 1.972, 7.464], [5.557, -5.18, 7.464], [8.226, 5.547, 7.464], [9.116, 9.123, 7.464], [3.144, -2.681, 7.385], [4.033, 0.895, 7.385], [12.553, 4.47, 7.385], [4.923, 4.47, 7.385], [11.663, 0.895, 7.385], [5.222, -3.198, 9.293], [6.112, 0.378, 9.293], [14.631, 3.953, 9.293], [7.001, 3.953, 9.293], [7.891, 7.529, 9.293], [10.602, 8.753, 9.293], [7.043, -5.549, 9.293], [9.712, 5.177, 9.293], [7.933, -1.974, 9.293], [8.822, 1.602, 9.293], [3.597, -0.895, 9.293], [4.486, 2.681, 9.293], [13.006, 6.256, 9.293], [11.227, -0.895, 9.293], [12.116, 2.681, 9.293], [1.51, -0.38, 11.131], [8.251, -3.951, 11.122], [10.922, 6.78, 11.138], [9.144, -0.375, 11.12], [10.028, 3.201, 11.134], [6.427, -1.602, 11.134], [7.321, 1.961, 11.126], [5.523, -5.177, 11.137], [8.203, 5.571, 11.124], [9.098, 9.138, 11.152], [3.151, -2.688, 11.095], [4.042, 0.899, 11.096], [12.56, 4.468, 11.107], [4.924, 4.474, 11.091], [11.672, 0.898, 11.108], [5.247, -3.203, 13.005], [6.146, 0.354, 12.983], [14.653, 3.966, 13.033], [7.019, 3.952, 12.942], [7.906, 7.544, 13.01], [10.587, 8.765, 12.996], [7.002, -5.54, 12.963], [9.661, 5.215, 12.968], [7.929, -1.943, 12.966], [8.785, 1.564, 12.972], [3.604, -0.905, 12.949], [4.514, 2.673, 12.925], [12.989, 6.242, 12.991], [11.217, -0.897, 12.968], [12.124, 2.695, 12.968], [1.545, -0.36, 14.771], [8.327, -3.948, 14.654], [10.88, 6.775, 14.794], [9.164, -0.393, 14.832], [9.979, 3.198, 14.692], [6.661, -1.675, 14.977], [7.419, 2.082, 14.889], [5.798, -5.184, 15.009], [8.235, 5.398, 14.892], [9.319, 9.098, 15.026], [3.022, -2.663, 14.632], [3.986, 0.885, 14.654], [12.436, 4.501, 14.765], [4.974, 4.464, 14.742], [11.574, 0.923, 14.69], [14.662, -5.244, 16.955], [13.607, 0.37, 16.125], [14.463, 4.008, 16.16], [18.611, 8.3, 17.156], [18.598, -0.812, 16.913], [19.437, 2.853, 17.038], [20.558, 6.316, 16.655], [11.21, -1.004, 16.782], [15.002, -2.553, 17.081], [16.983, 1.482, 17.05], [17.996, 5.312, 17.016], [11.63, 2.68, 16.824], [21.131, 0.495, 16.113], [22.187, 4.024, 16.133], [18.049, -2.814, 18.635], [15.02, 1.392, 18.798], [16.657, 7.052, 18.508], [19.546, 10.568, 18.338], [19.92, 0.746, 18.517], [20.878, 4.494, 18.5], [12.999, -1.799, 18.468], [12.499, 0.989, 18.477], [16.329, -0.828, 18.313], [16.93, 3.589, 18.611], [20.894, 7.837, 18.635], [20.609, -2.006, 18.456], [22.83, 2.713, 18.638], [12.926, -4.425, 18.589], [11.907, 0.755, 20.922], [15.886, -0.778, 20.922], [17.992, 3.309, 20.922], [20.099, 7.395, 20.922], [14.014, 4.841, 20.922], [21.971, 1.776, 20.922], [13.779, -4.864, 20.922], [15.073, -6.978, 20.922], [13.201, -1.36, 20.922], [15.308, 2.726, 20.922], [17.415, 6.813, 20.922], [17.18, -2.892, 20.922], [19.287, 1.194, 20.922], [21.393, 5.28, 20.922], [12.96, 2.798, 22.347], [16.939, 1.266, 22.347], [19.046, 5.352, 22.347], [10.854, -1.288, 22.347], [20.918, -0.267, 22.347], [23.024, 3.819, 22.347], [14.832, -2.821, 22.347], [16.127, -4.935, 22.347], [14.255, 0.683, 22.347], [16.361, 4.77, 22.347], [18.468, 8.856, 22.347], [18.233, -0.849, 22.347], [20.34, 3.237, 22.347], [12.148, -3.403, 22.347], [15.768, -5.63, 24.704], [13.896, -0.012, 24.704], [16.003, 4.075, 24.704], [18.11, 8.161, 24.704], [17.875, -1.544, 24.704], [19.982, 2.542, 24.704], [22.088, 6.629, 24.704], [11.212, -0.594, 24.704], [15.19, -2.126, 24.704], [17.297, 1.96, 24.704], [19.404, 6.047, 24.704], [13.318, 3.493, 24.704], [21.276, 0.428, 24.704], [23.383, 4.514, 24.704], [16.822, -3.587, 26.129], [14.95, 2.032, 26.129], [17.056, 6.118, 26.129], [19.163, 10.204, 26.129], [18.928, 0.499, 26.129], [21.035, 4.586, 26.129], [12.843, -2.055, 26.129], [12.265, 1.45, 26.129], [16.244, -0.083, 26.129], [18.351, 4.004, 26.129], [20.457, 8.09, 26.129], [20.223, -1.615, 26.129], [22.329, 2.471, 26.129], [14.137, -4.169, 26.129]]}, "notes_on_the_results": {"warnings": ["The first layer's atoms have moved sideways against one another by 0.9 Å in rms, so that layer has turned or rearranged under the rest of the film, and the results are for that structure. In PET-MAD this placing takes 1.88 J/m² to part, against a median of 1.87 for all 16.", "Ga(010) is a costly face of α-Ga (1.32 J/m², against 0.75 for (100) by the same method), so it overstates how strongly gallium can hold."]}, "run_times": ["search of a film's placings with PET-MAD (174 atoms): 316 s on 16 vCPUs (AMD EPYC).", "r²SCAN+rVV10 relaxation of a slab, 5 runs (84 to 174 atoms): 60 to 1,299 s each on 16 vCPUs (AMD EPYC, Intel Xeon)."]}